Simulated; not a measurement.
{"material": "amorphous SiO₂/largely crystalline HfO₂ with an oxide layer of 75% Pm and 25% Mg", "family": "dipole layers between amorphous silica and largely crystalline hafnia", "design": {"dopant": "Pm", "codopant": "Mg", "share": 25}, "added_cations_1e14_per_cm2": {"Mg": 1.81, "Pm": 5.44}, "method": "Learned potentials made this structure. NEP89 quenched the two films, and PET-MAD relaxed them, and then, with every mass set to 25 u, melted the middle of the stack at 5000 K, held it at 3200 K for 4.5 ps, cooled it to 1400 K in 9 ps and then to 100 K, and relaxed it. r²SCAN in our DFT code at 500 eV (PAW, Γ point, dipole correction) then relaxed it for up to 12 steps, towards 0.12 eV/Å. Atoms tagged 0 stayed where the potentials put them, and those tagged 2 moved as one body. The undoped stacks' and crystalline oxides' values were calculated beforehand in our DFT code, with the same PAW files. A threshold shift is the vacuum step of a blank, which is the same stack with a layer of HfO₂, less this stack's. The learned potential is poor for open 4f shells, so it melted La in place of Pm, and only the DFT relaxation tells the two apart. There Pm is trivalent, with its 4f electrons held in the core, so their levels are left out of the gap.", "check_against_measurements": "This method missed its check: for six elements, differences between mean shifts were 0.32 V off, where 0.25 was allowed and predicting no change gives 0.44. That supports a large change's direction, and not its size. The other quantities are unchecked. No measured shift was compared for Pm.", "limits": "There is no silicon channel, gate metal or fixed charge, and the layer was put at the interface by hand. The potentials have no explicit long-range electrostatics. PET-MAD's energies favour large dipoles more than r²SCAN's do, so it probably exaggerates differences between layers. The slab's free faces can set its gap. The melt's height is fixed by an assumed volume for each oxide, which the added thickness mostly repeats.", "note": "This is one small glass. Its step scatters from glass to glass by 0.6 to 1.2 V, depending on the layer, so only the mean of many is a prediction. A state's shares are as our DFT code divides it among the atoms, and another division would give other shares.", "caution": "Some of these results are doubtful; see the notes after them.", "zero_of_the_shifts": "The blank only adds HfO₂ to HfO₂, which should shift nothing, yet its vacuum step lies 0.26 ± 0.05 V from that of the stack with no layer, for an unknown cause. So the zero of these shifts is unsure by about that much, and those from the blank were mostly more negative than the measured ones.", "threshold_shift_of_all_cells_V": {"mean": -0.619, "standard_error": 0.078, "cells": 128, "mean_from_the_stack_with_no_layer": -0.355}, "r2SCAN": {"vacuum_step_hafnia_less_silica_eV": -0.691, "slab_gap_eV": 4.154, "highest_filled_state_shares": {"O": 0.93, "Si": 0.0, "Hf": 0.01, "Pm": 0.07, "Mg": 0.0}, "lowest_empty_state_shares": {"O": 0.41, "Si": 0.01, "Hf": 0.57, "Pm": 0.01, "Mg": 0.0}, "threshold_shift_V": -0.411, "largest_force_left_eV_per_angstrom": 0.028, "dopants": {"Mg": {"effective_coordination_number": 4.68, "oxygen_bond_angstrom": 2.06, "share_of_its_oxygens_on_Si": 0.3, "share_of_its_oxygens_on_Hf": 0.7}, "Pm": {"effective_coordination_number": 4.77, "oxygen_bond_angstrom": 2.338, "share_of_its_oxygens_on_Si": 0.62, "share_of_its_oxygens_on_Hf": 0.42}}, "Si_O_Si_bridges": 41, "oxygens_on_one_Si": 14, "O_O_bonds": 0}, "structure_from_the_learned_potentials": {"cell_angstrom": [10.5, 10.5, 29.0], "elements": "O Si O Si O O Si Si O Si O Si O O O O Si O O O O Si Si O O O Si O O O O O Si O O O O Si O O O O Si O O Si Si Si O O O Si O O Si O O O O O O Si Si O O O O O Si Si Si Si O O O O O Hf O Hf O Hf O O O O Hf O O O Hf O O O Hf Hf O O O O O Hf O O O Hf O O O O O Hf Hf Hf Hf Hf Hf O O Hf O O O O Hf Hf O Hf O O Hf O Hf O O O O Hf Hf Hf O O O O O O O Pm Mg O O O Pm O O O Pm Mg Pm O Pm O Pm", "tags": "1100011110000011101010000110011010101000100101000000110010011111111111001212111211112212122112111112212212221221121221222122121222221111221212111111111111111111111", "positions_angstrom": [[1.268, 1.982, 14.595], [6.658, 1.132, 10.505], [5.775, 4.204, 5.456], [0.482, 7.724, 6.099], [7.397, 4.171, 7.466], [2.822, 4.335, 10.01], [3.657, 0.577, 11.356], [5.681, 8.56, 15.139], [6.443, 4.856, 13.414], [7.151, 4.893, 6.019], [1.87, 5.605, 8.334], [2.647, 4.184, 8.345], [4.549, 8.046, 6.357], [10.038, 4.964, 7.33], [6.723, 2.437, 9.51], [6.207, 5.851, 10.919], [5.992, 6.972, 9.794], [0.224, 9.252, 5.555], [7.426, 7.759, 9.745], [6.677, 8.81, 7.47], [2.916, 1.808, 10.684], [1.114, 0.074, 6.007], [10.056, 5.0, 5.699], [2.691, 8.866, 8.26], [0.391, 0.531, 7.375], [0.873, 5.104, 11.586], [2.388, 5.614, 11.015], [0.072, 7.45, 7.674], [1.223, 1.496, 5.226], [9.954, 5.958, 9.718], [0.017, 1.581, 12.156], [8.544, 4.627, 5.195], [3.207, 8.375, 9.767], [0.797, 4.043, 5.219], [3.638, 1.212, 15.509], [3.434, 2.932, 5.51], [6.886, 10.304, 9.627], [5.918, 7.465, 6.988], [4.088, 4.281, 7.609], [10.306, 6.548, 5.217], [7.382, 7.196, 12.966], [8.363, 1.619, 7.56], [0.286, 5.98, 8.355], [9.632, 3.422, 10.497], [2.669, 10.062, 6.06], [7.113, 5.751, 12.287], [9.507, 0.617, 8.183], [7.537, 9.067, 8.815], [5.611, 6.534, 8.28], [2.092, 7.518, 6.047], [8.942, 9.605, 8.287], [4.738, 3.371, 6.413], [7.929, 1.461, 11.474], [9.861, 0.996, 9.719], [7.131, 2.637, 7.95], [1.788, 3.089, 7.472], [8.661, 5.282, 11.957], [5.706, 2.26, 7.183], [6.842, 6.506, 6.051], [9.138, 9.18, 12.673], [3.006, 9.691, 10.676], [9.438, 1.887, 11.022], [8.272, 8.36, 13.719], [4.745, 7.975, 10.076], [3.281, 5.465, 12.304], [2.278, 7.159, 10.404], [1.978, 9.312, 16.232], [3.029, 0.482, 12.845], [2.621, 2.449, 15.414], [9.857, 4.946, 10.964], [1.808, 2.898, 5.835], [3.081, 8.616, 6.695], [0.353, 5.116, 18.319], [2.027, 9.053, 23.801], [9.374, 2.424, 18.782], [5.527, 9.051, 23.797], [7.371, 8.646, 18.283], [0.326, 6.77, 19.608], [1.98, 7.963, 19.755], [3.778, 2.654, 23.363], [1.791, 2.647, 19.585], [3.608, 1.493, 19.694], [3.677, 0.269, 18.19], [4.195, 3.136, 18.774], [3.78, 4.123, 21.972], [7.279, 4.122, 21.982], [5.571, 4.522, 18.235], [2.036, 6.61, 23.746], [5.537, 8.136, 19.946], [0.277, 4.126, 21.985], [7.276, 2.649, 23.368], [3.289, 3.596, 14.463], [5.541, 0.503, 20.074], [9.026, 6.609, 23.753], [3.828, 6.939, 19.653], [0.277, 1.278, 19.682], [4.342, 8.492, 14.242], [9.197, 7.912, 19.918], [2.143, 5.462, 20.148], [2.031, 3.802, 23.793], [7.281, 1.397, 21.782], [5.531, 9.539, 18.336], [3.785, 6.652, 21.787], [0.269, 1.4, 21.787], [9.076, 4.069, 16.486], [5.53, 5.241, 22.27], [0.275, 9.372, 21.988], [7.28, 6.65, 21.791], [7.364, 5.782, 18.04], [3.776, 9.372, 21.981], [9.025, 3.801, 23.801], [8.884, 4.354, 18.444], [2.228, 4.255, 18.413], [3.778, 7.903, 23.374], [2.098, 9.355, 18.199], [0.277, 7.905, 23.381], [9.027, 5.242, 22.277], [1.993, 0.144, 20.133], [5.528, 1.358, 23.733], [7.277, 7.902, 23.377], [3.776, 1.397, 21.782], [8.974, 0.242, 20.117], [7.279, 9.369, 21.983], [5.528, 6.608, 23.747], [0.726, 7.853, 15.578], [0.276, 2.654, 23.371], [7.054, 3.386, 19.117], [5.528, 10.485, 22.264], [0.279, 6.652, 21.796], [9.025, 9.053, 23.805], [2.026, 10.489, 22.27], [5.524, 3.8, 23.794], [7.329, 7.111, 19.675], [3.763, 5.583, 18.025], [5.286, 0.829, 11.317], [9.022, 5.438, 20.166], [2.025, 1.362, 23.738], [9.025, 10.489, 22.271], [7.394, 1.491, 19.59], [2.03, 5.242, 22.271], [1.302, 8.799, 13.87], [9.023, 1.359, 23.744], [5.892, 7.026, 15.647], [5.525, 5.594, 20.072], [5.462, 9.666, 16.304], [1.828, 6.317, 15.43], [9.206, 7.607, 14.876], [6.048, 1.56, 15.725], [9.261, 9.237, 18.494], [5.895, 4.0, 16.352], [6.845, 0.789, 17.866], [0.263, 0.118, 18.056], [9.943, 1.902, 16.093], [0.293, 7.944, 17.741], [3.869, 8.27, 18.1], [8.12, 1.634, 15.109], [0.691, 9.776, 12.074], [3.007, 9.944, 14.614], [7.587, 5.473, 15.409], [2.022, 3.075, 16.8], [2.073, 2.906, 12.495], [7.054, 9.184, 14.441], [3.876, 5.933, 14.556]]}, "structure_after_r2SCAN": {"cell_angstrom": [10.5, 10.5, 29.0], "elements": "O Si O Si O O Si Si O Si O Si O O O O Si O O O O Si Si O O O Si O O O O O Si O O O O Si O O O O Si O O Si Si Si O O O Si O O Si O O O O O O Si Si O O O O O Si Si Si Si O O O O O Hf O Hf O Hf O O O O Hf O O O Hf O O O Hf Hf O O O O O Hf O O O Hf O O O O O Hf Hf Hf Hf Hf Hf O O Hf O O O O Hf Hf O Hf O O Hf O Hf O O O O Hf Hf Hf O O O O O O O Pm Mg O O O Pm O O O Pm Mg Pm O Pm O Pm", "tags": "1100011110000011101010000110011010101000100101000000110010011111111111001212111211112212122112111112212212221221121221222122121222221111221212111111111111111111111", "positions_angstrom": [[1.522, 2.118, 14.614], [6.711, 1.148, 10.509], [5.775, 4.204, 5.456], [0.482, 7.724, 6.099], [7.397, 4.171, 7.466], [2.856, 4.357, 9.999], [3.69, 0.645, 11.311], [5.891, 8.629, 15.08], [6.503, 4.998, 13.486], [7.151, 4.893, 6.019], [1.87, 5.605, 8.334], [2.647, 4.184, 8.345], [4.549, 8.046, 6.357], [10.038, 4.964, 7.33], [6.743, 2.45, 9.508], [6.255, 5.862, 10.94], [5.996, 6.968, 9.804], [0.224, 9.252, 5.555], [7.427, 7.758, 9.733], [6.677, 8.81, 7.47], [2.95, 1.863, 10.628], [1.114, 0.074, 6.007], [10.056, 5.0, 5.699], [2.691, 8.866, 8.26], [0.391, 0.531, 7.375], [0.914, 5.035, 11.573], [2.408, 5.63, 10.995], [0.072, 7.45, 7.674], [1.223, 1.496, 5.226], [9.981, 5.971, 9.735], [0.13, 1.715, 12.115], [8.544, 4.627, 5.195], [3.203, 8.391, 9.78], [0.797, 4.043, 5.219], [3.989, 1.382, 15.388], [3.434, 2.932, 5.51], [6.912, 10.317, 9.626], [5.918, 7.465, 6.988], [4.088, 4.281, 7.609], [10.306, 6.548, 5.217], [7.598, 7.232, 12.851], [8.363, 1.619, 7.56], [0.286, 5.98, 8.355], [9.651, 3.42, 10.37], [2.669, 10.062, 6.06], [7.204, 5.779, 12.289], [9.507, 0.617, 8.183], [7.537, 9.067, 8.815], [5.611, 6.534, 8.28], [2.092, 7.518, 6.047], [8.942, 9.605, 8.287], [4.738, 3.371, 6.413], [7.993, 1.491, 11.465], [9.893, 0.975, 9.717], [7.131, 2.637, 7.95], [1.788, 3.089, 7.472], [8.699, 5.16, 11.962], [5.706, 2.26, 7.183], [6.842, 6.506, 6.051], [9.34, 9.2, 12.586], [3.008, 9.719, 10.691], [9.505, 1.917, 10.992], [8.489, 8.37, 13.642], [4.739, 7.97, 10.083], [3.322, 5.54, 12.268], [2.263, 7.172, 10.385], [2.276, 9.385, 16.199], [3.066, 0.611, 12.806], [2.935, 2.599, 15.341], [9.894, 4.904, 10.942], [1.808, 2.898, 5.835], [3.081, 8.616, 6.695], [0.672, 5.244, 18.296], [2.333, 9.23, 23.768], [9.71, 2.579, 18.663], [5.833, 9.228, 23.764], [7.67, 8.791, 18.238], [0.617, 6.921, 19.564], [2.271, 8.105, 19.698], [4.084, 2.831, 23.33], [2.098, 2.782, 19.532], [3.908, 1.616, 19.662], [3.976, 0.41, 18.143], [4.519, 3.279, 18.814], [4.086, 4.3, 21.939], [7.585, 4.299, 21.948], [5.885, 4.629, 18.228], [2.342, 6.787, 23.713], [5.844, 8.275, 19.905], [0.583, 4.303, 21.952], [7.583, 2.826, 23.335], [3.485, 3.752, 14.327], [5.838, 0.636, 20.065], [9.333, 6.786, 23.72], [4.131, 7.072, 19.613], [0.582, 1.429, 19.63], [4.55, 8.591, 14.174], [9.502, 8.082, 19.878], [2.464, 5.615, 20.115], [2.337, 3.979, 23.76], [7.587, 1.574, 21.749], [5.821, 9.66, 18.302], [4.092, 6.828, 21.754], [0.576, 1.577, 21.754], [9.371, 4.258, 16.406], [5.836, 5.418, 22.236], [0.581, 9.549, 21.954], [7.586, 6.827, 21.758], [7.653, 5.921, 17.957], [4.082, 9.548, 21.948], [9.331, 3.978, 23.768], [9.196, 4.512, 18.372], [2.552, 4.394, 18.39], [4.085, 8.079, 23.341], [2.407, 9.492, 18.146], [0.583, 8.082, 23.348], [9.333, 5.418, 22.244], [2.281, 0.288, 20.094], [5.835, 1.534, 23.7], [7.584, 8.079, 23.344], [4.082, 1.574, 21.748], [9.276, 0.418, 20.07], [7.586, 9.546, 21.95], [5.835, 6.784, 23.714], [0.97, 7.948, 15.542], [0.582, 2.83, 23.338], [7.399, 3.538, 19.131], [5.834, 10.662, 22.231], [0.585, 6.829, 21.762], [9.331, 9.23, 23.772], [2.332, 10.666, 22.237], [5.831, 3.976, 23.761], [7.639, 7.252, 19.63], [4.096, 5.706, 17.999], [5.32, 0.854, 11.29], [9.313, 5.604, 20.107], [2.332, 1.538, 23.705], [9.332, 10.666, 22.238], [7.677, 1.64, 19.572], [2.336, 5.419, 22.238], [1.459, 8.982, 13.887], [9.33, 1.536, 23.711], [6.047, 7.08, 15.578], [5.854, 5.74, 20.039], [5.748, 9.756, 16.25], [2.122, 6.467, 15.328], [9.408, 7.599, 14.8], [6.391, 1.61, 15.792], [9.562, 9.382, 18.418], [6.268, 3.989, 16.376], [7.045, 0.95, 17.87], [0.577, 0.3, 17.977], [10.273, 2.127, 16.146], [0.553, 8.066, 17.692], [4.168, 8.4, 18.071], [8.48, 1.6, 15.219], [0.83, 9.963, 12.13], [3.231, 10.07, 14.58], [7.748, 5.568, 15.422], [2.417, 3.232, 16.756], [2.201, 2.963, 12.489], [7.268, 9.191, 14.354], [4.1, 6.042, 14.389]]}, "notes_on_the_results": {"known_limit": "Where our DFT code holds a lanthanide's 4f shell in the core, it uses pslibrary's PAW files with an added f projector. That projector was set by agreement with VASP, so a repeat in VASP isn't wholly independent. "}, "run_times": ["melt and quench of 2 cells with the learned potential PET-MAD, 64 runs (163 atoms): 2,687 to 6,973 s each on 4 vCPUs (AMD EPYC, Intel Xeon).", "r²SCAN relaxation in our DFT code, 128 runs (163 atoms): 160 to 1,145 s each on 16 vCPUs (AMD EPYC, Intel Xeon).", "HSE06 single point in our DFT code, 4 runs (163 atoms): 549 to 961 s each on 16 vCPUs (AMD EPYC, Intel Xeon)."]}